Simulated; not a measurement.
{"formula": "Ba3Sc2Bi4", "space_group": "C2/m", "property": "spin–orbit splittings at the band edges", "method": {"name": "r²SCAN with spin–orbit coupling", "program": "dft", "known_error": "In our tests on 11 semiconductors with no atom heavier than tellurium, r²SCAN's split-off energies were typically 5% under the measured ones (in Carrier and Wei, arXiv:cond-mat/0403409), while its gaps are usually too narrow, and its spin splittings have had only one test against measurement (Sakano et al., arXiv:1205.3005)."}, "notes": ["The bands, and so the gap, were made self-consistent with spin–orbit coupling, with no atom moved.", "The crystal has an inversion, which with time reversal keeps every level twofold, so no band's spins are split.", "Coordinates of k are in the reciprocal axes of the conventional cell.", "The remaining notes are on the crystal's structure and ground state.", "The ground state's two gaps alone don't show whether spin–orbit coupling has inverted the bands.", "Without spin–orbit coupling, the gap in r²SCAN+rVV10 of a compound of Pb, Bi or Po can be far wider than the real one, as it is in PbTe and Bi₂Te₃.", "With spin–orbit coupling a gap in r²SCAN+rVV10 is usually too narrow, unless the bands are inverted, so it needn't be nearer the real one than the gap without."], "caution": "Some of these results are doubtful; see the notes after them.", "values": {"r²SCAN_gap_without_the_coupling_eV": 0.54, "r²SCAN_gap_with_the_coupling_eV": 0.26, "valence_top_at": "zone-boundary point k = (0, 0, 0.5)", "conduction_bottom_at": "zone-boundary point k = (0.5, 0.5, 0)", "valence_spin_splitting_meV": 0, "valence_spin_splitting_coefficient_α_eV_Å": 0, "conduction_spin_splitting_meV": 0, "conduction_spin_splitting_coefficient_α_eV_Å": 0}, "structure": {"cell": {"a": 15.632, "b": 4.926, "c": 10.697, "beta": 122.13}, "sites": [["Ba", "2a", 0, 0, 0], ["Ba", "4i", 0.3682, 0, 0.2673], ["Sc", "4i", 0.3153, 0, 0.6431], ["Bi", "4i", 0.0971, 0, 0.407], ["Bi", "4i", 0.3191, 0, 0.9072]], "relaxed_in": "r²SCAN+rVV10", "starting_structure": "a calculated one from the Alexandria database"}, "ground_state": {"method": "r²SCAN+rVV10", "program": "dft", "energy_above_hull_meV_per_atom": 55, "magnetic_order": "none"}, "notes_on_the_results": {"notes": ["In so narrow a gap the coupling may have inverted the bands, which this calculation doesn't check.", "Without the coupling, neither edge is a threefold level that lies clear of the other bands, so no split-off energy is given."]}, "run_times": {"this_property": ["r²SCAN single point, 2 runs (9 atoms): 10 s (30 k-points) and 20 s (120 k-points) on 4 vCPUs (AMD EPYC).", "r²SCAN single point with band energies, 2 runs (9 atoms, 81 k-points): 8 s (bands at 49 k-points) and 21 s (bands at 138 k-points) on 16 vCPUs (AMD EPYC).", "r²SCAN single point with band energies (9 atoms, 81 k-points, bands at 30 k-points): 27 s on 4 vCPUs (AMD EPYC).", "r²SCAN+SOC single point with band energies (9 atoms, 48 k-points, with a search for the band edges over many further k-points): 22 s on 16 vCPUs (AMD EPYC).", "Together these used 17 vCPU-minutes."]}}